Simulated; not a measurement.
{"formula": "MnNbVSe4", "space_group": "Cm", "property": "magnetic ground state among collinear orders", "method": {"name": "r²SCAN", "program": "dft", "known_error": "On metals of V to Ni other than oxides and halides in our tests, it told rightly whether a magnet has a net moment or is an antiferromagnet in 82 of 96, made strong magnets' net moments 14% too large on average, and gave moments to 13 of 22 that have no magnetic order. Its competing phases and elements may have used one too. Put on one zero, their energies agreed within 0.13 meV per atom in nine of ten, but about one magnetic run in fifty ended in another state."}, "notes": ["The moments are spins alone, and a site's is that within a sphere whose radius is about 0.4 of its atom's shortest bond.", "r²SCAN can give a metal moments that are too large, or that the real one lacks, and can choose the wrong order."], "caution": "Some of these results are doubtful; see the notes after them.", "values": {"magnetic_order": "antiferromagnetic", "kind_of_order_is_decided_in_this_method": true, "net_moment_μB_per_formula_unit": 0.0, "site_moments_μB": {"Mn": [4.21, -4.21], "Nb": [0.34, -0.34], "V": [2.03, -2.03]}, "list_of_orders": [{"order": "spins opposed in all of the Mn–V pairs at 3.25 Å, all of the Mn–Mn pairs at 3.65 Å, 1/4 of the Mn–V pairs at 4.89 Å and none of the Mn–Mn pairs at 6.35 Å", "energy_meV_per_magnetic_atom": -55}, {"order": "the ground state's order (spins opposed in all of the Mn–V pairs at 3.25 Å, all of the Mn–Mn pairs at 3.65 Å, 1/4 of the Mn–V pairs at 4.89 Å and all of the Mn–Mn pairs at 6.35 Å)", "energy_meV_per_magnetic_atom": -55}, {"order": "spins opposed in none of the Mn–V pairs at 3.25 Å, all of the Mn–Mn pairs at 3.65 Å, 3/4 of the Mn–V pairs at 4.89 Å and all of the Mn–Mn pairs at 6.35 Å", "energy_meV_per_magnetic_atom": -28}, {"order": "Mn opposed to V (spins opposed in all of the Mn–V pairs at 3.25 Å, none of the Mn–Mn pairs at 3.65 Å, all of the Mn–V pairs at 4.89 Å and none of the Mn–Mn pairs at 6.35 Å)", "energy_meV_per_magnetic_atom": -17.7}, {"order": "parallel spins", "energy_meV_per_magnetic_atom": 0}]}, "structure": {"cell": {"a": 13.797, "b": 3.603, "c": 6.369, "beta": 115.56}, "sites": [["Mn", "2a", 0, 0, 0], ["Nb", "2a", 0.2528, 0, 0.2898], ["V", "2a", 0.7463, 0, 0.698], ["Se", "2a", 0.115, 0, 0.4513], ["Se", "2a", 0.3617, 0, 0.0097], ["Se", "2a", 0.6379, 0, 0.9614], ["Se", "2a", 0.8871, 0, 0.5385]], "relaxed_in": "r²SCAN", "starting_structure": "a calculated one from the Open Quantum Materials Database"}, "ground_state": {"method": "r²SCAN", "program": "dft", "energy_above_hull_meV_per_atom": 73}, "notes_on_the_results": {"notes": ["By their coarse meshes of k-points, the list's energies can be several meV off.", "Spins are opposed in all of the Mn–V pairs at 3.18 Å and in all of the Mn–Mn pairs at 3.60 Å. The spins form (111) layers 1.2 to 1.6 Å apart, two up and two down.", "This is the lowest state found from 12 collinear starts. The list's distances and energies, per Mn or V atom, are from rougher runs with fewer k-points, on the structure relaxed from parallel spins. With the two compared states relaxed and with the full k-points, this state lies 63 meV per Mn or V atom below parallel spins. The list leaves out further states, from −22 up.", "In its magnetic order, a distortion strains the crystal by up to 0.3% and shifts atoms by up to 0.02 Å, which is averaged out in the structure that is given. Before that averaging, Mn has 6 Se at 2.62 to 2.73 Å.", "The ground state's bands, in r²SCAN, touch or overlap only slightly, and that functional can close a real gap."]}}